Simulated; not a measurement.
{"material": "amorphous La₀.₈Ba₀.₂O₁.₄ on SiGe", "family": "amorphous insulators on silicon, germanium and other cubic channels", "design": {"channel": "SiGe", "host": "La", "guest": "Ba", "share": 0.2, "nitrogen": 0}, "what": "one cell of amorphous La₀.₈Ba₀.₂O₁.₄", "formula": "Ba8La32O56", "method": "Quenched from the melt with the learned potential PET-MAD, which also gave the vibrations, and relaxed with its cell in r²SCAN (our DFT code). The gap with vibrations is from one snapshot, so its difference from the gap at rest is noisy. A gap is at Γ. It passes over one filled level for every 20 anions, and up to as many empty ones that are spread over fewer than ten atoms. The optical permittivity is from r²SCAN in VASP.", "check_against_measurements": {"summary": "This method failed its check, against internal photoemission from one group on 12 channels and photoemission from seven groups on silicon. Between channels, a change in the insulator's conduction edge over the channel's valence edge was 0.68 eV off (root mean square), where 0.5 was allowed and predicting no change gives 0.70. A change of insulator was 0.69 eV off for electrons, against 0.64, and 0.87 for holes, against 0.92. Without silica, both were about twice as far off as predicting no change. Against internal photoemission, the conduction edges of insulators other than silica lay 0.5 eV too low on silicon, on average, and 0.5 eV too high on germanium. Barriers for holes were 0.7 eV too high on average, and Al₂O₃'s and HfO₂'s on silicon 0.9 to 2.3 eV too high. Nine of the alloy channels weren't compared, SiGe among them. The channel's gap, which the barrier for electrons subtracts, is unchecked, as are the density, the permittivity and the bonds.", "properties": {}}, "caveats": ["By our own rule, a cell is partly crystallised if its cations' strongest Bragg peak is over half a perfect crystal's. Glassy ones have 0.15 to 0.4 of it, and some lie between.", "The hybrid's gaps of these glasses can miss those of real films by about 2 eV either way. Silica's is 9.9 eV against a measured 8.9 (Afanas'ev and Stesmans, 2000)."], "quench_ps": 14.7, "partly_crystallised": false, "density_g_cm3": 5.826, "optical_permittivity_zz": 4.075, "gap_ev": {"r2scan": 3.313, "hse06": 4.289, "dielectric_dependent_pbe0": 4.986, "dielectric_dependent_pbe0_with_vibrations": 4.822}, "cations": {"Ba": {"anions_around": 5.625, "median_bond_angstrom": 2.698}, "La": {"anions_around": 6.031, "median_bond_angstrom": 2.45}}, "largest_force_left_ev_angstrom": 0.105, "structure_from_learned_potential": {"lattice_angstrom": [[12.325, 0.0, 0.0], [0.0, 12.325, 0.0], [0.0, 0.0, 12.325]], "sites_fractional": [["O", 0.9011, 0.6924, 0.1313], ["O", 0.5339, 0.9201, 0.7251], ["Ba", 0.2958, 0.5816, 0.8758], ["Ba", 0.7143, 0.7639, 0.5846], ["O", 0.7009, 0.686, 0.7884], ["La", 0.7201, 0.297, 0.9406], ["La", 0.2933, 0.8304, 0.3211], ["O", 0.7423, 0.9373, 0.9042], ["La", 0.3274, 0.3451, 0.4763], ["La", 0.3378, 0.7298, 0.6026], ["O", 0.6647, 0.7767, 0.0685], ["La", 0.0775, 0.6815, 0.0607], ["O", 0.6455, 0.8927, 0.4102], ["Ba", 0.7467, 0.1737, 0.237], ["La", 0.0271, 0.2757, 0.4399], ["O", 0.3649, 0.2298, 0.1467], ["La", 0.2091, 0.0291, 0.5435], ["O", 0.3697, 0.9728, 0.4455], ["O", 0.8335, 0.3227, 0.5082], ["O", 0.04, 0.918, 0.0588], ["La", 0.101, 0.844, 0.7891], ["O", 0.2736, 0.8966, 0.6756], ["La", 0.6113, 0.883, 0.2316], ["La", 0.4722, 0.2607, 0.7497], ["La", 0.5834, 0.8063, 0.894], ["O", 0.0863, 0.2518, 0.9822], ["Ba", 0.7186, 0.5812, 0.1106], ["O", 0.514, 0.7134, 0.5415], ["O", 0.4641, 0.7601, 0.267], ["O", 0.5386, 0.0532, 0.2124], ["La", 0.2618, 0.3306, 0.0171], ["O", 0.9265, 0.5041, 0.7063], ["Ba", 0.1319, 0.4891, 0.6627], ["La", 0.8578, 0.3311, 0.6908], ["La", 0.1714, 0.5508, 0.3213], ["La", 0.695, 0.0553, 0.7686], ["O", 0.1273, 0.9082, 0.4083], ["La", 0.3726, 0.0041, 0.7901], ["O", 0.2365, 0.3775, 0.8214], ["O", 0.1521, 0.4266, 0.4621], ["La", 0.3667, 0.1128, 0.2982], ["La", 0.6193, 0.3092, 0.4986], ["La", 0.5449, 0.9805, 0.5354], ["La", 0.0638, 0.7598, 0.5106], ["O", 0.4242, 0.9444, 0.9644], ["O", 0.1781, 0.0159, 0.8635], ["O", 0.2047, 0.7647, 0.9379], ["O", 0.0427, 0.2642, 0.645], ["O", 0.9343, 0.1187, 0.387], ["O", 0.1151, 0.4972, 0.0771], ["O", 0.3676, 0.4807, 0.3519], ["O", 0.8318, 0.1848, 0.8127], ["O", 0.7381, 0.9726, 0.608], ["O", 0.6562, 0.5001, 0.5052], ["La", 0.4938, 0.3698, 0.212], ["Ba", 0.9607, 0.0958, 0.9488], ["O", 0.2347, 0.6895, 0.4405], ["O", 0.1358, 0.7006, 0.6755], ["La", 0.2339, 0.9285, 0.027], ["O", 0.9586, 0.3766, 0.2848], ["O", 0.0448, 0.947, 0.6314], ["O", 0.2128, 0.1825, 0.4145], ["O", 0.256, 0.9824, 0.2059], ["La", 0.4871, 0.124, 0.0333], ["La", 0.5393, 0.6073, 0.3857], ["O", 0.3105, 0.1515, 0.67], ["O", 0.8172, 0.9225, 0.2069], ["O", 0.8888, 0.8265, 0.4834], ["O", 0.3543, 0.1902, 0.9015], ["O", 0.3741, 0.4657, 0.0696], ["O", 0.8536, 0.2189, 0.0696], ["O", 0.7288, 0.6397, 0.3247], ["O", 0.3502, 0.5765, 0.6875], ["O", 0.6047, 0.2727, 0.0875], ["O", 0.5817, 0.1642, 0.8742], ["La", 0.8551, 0.5983, 0.8425], ["La", 0.816, 0.4719, 0.3864], ["O", 0.5748, 0.1534, 0.6237], ["O", 0.4688, 0.3688, 0.5966], ["O", 0.2284, 0.704, 0.1886], ["La", 0.8477, 0.8516, 0.0313], ["O", 0.6815, 0.3624, 0.3149], ["La", 0.8982, 0.005, 0.531], ["La", 0.9728, 0.3712, 0.0903], ["La", 0.1684, 0.2119, 0.7884], ["Ba", 0.0453, 0.0143, 0.2492], ["O", 0.8371, 0.4558, 0.976], ["O", 0.4736, 0.6637, 0.9351], ["O", 0.6671, 0.3685, 0.7658], ["O", 0.966, 0.7363, 0.8983], ["Ba", 0.5605, 0.5414, 0.6961], ["O", 0.5437, 0.5499, 0.2012], ["O", 0.4683, 0.2567, 0.3805], ["La", 0.8638, 0.7612, 0.3072], ["La", 0.4141, 0.6446, 0.1138], ["O", 0.0025, 0.636, 0.3735]]}, "structure_after_r2scan": {"lattice_angstrom": [[12.075, 0.33, -0.262], [0.33, 12.447, -0.035], [-0.262, -0.035, 12.226]], "sites_fractional": [["O", 0.9024, 0.667, 0.0911], ["O", 0.5101, 0.9528, 0.6789], ["Ba", 0.3342, 0.5982, 0.7861], ["Ba", 0.7193, 0.7654, 0.614], ["O", 0.7361, 0.6555, 0.8904], ["La", 0.7199, 0.2545, 0.9757], ["La", 0.3177, 0.8563, 0.3032], ["O", 0.727, 0.877, 0.8325], ["La", 0.3128, 0.3192, 0.5206], ["La", 0.4142, 0.8084, 0.5781], ["O", 0.6675, 0.8157, 0.0677], ["La", 0.1, 0.667, 0.054], ["O", 0.6855, 0.028, 0.3712], ["Ba", 0.7598, 0.1957, 0.2837], ["La", 0.0154, 0.2743, 0.4554], ["O", 0.3452, 0.2555, 0.1519], ["La", 0.1746, 0.023, 0.5306], ["O", 0.3549, 0.9874, 0.4507], ["O", 0.8042, 0.3168, 0.5155], ["O", 0.0284, 0.8927, 0.0243], ["La", 0.1066, 0.8275, 0.7729], ["O", 0.2676, 0.9008, 0.6633], ["La", 0.6205, 0.8847, 0.2452], ["La", 0.4816, 0.2693, 0.7756], ["La", 0.5649, 0.7964, 0.8921], ["O", 0.0964, 0.2566, 0.9869], ["Ba", 0.6812, 0.5837, 0.0881], ["O", 0.5602, 0.8105, 0.4538], ["O", 0.476, 0.7583, 0.2323], ["O", 0.4734, 0.0107, 0.2194], ["La", 0.2368, 0.3715, 0.0148], ["O", 0.869, 0.4737, 0.7256], ["Ba", 0.0748, 0.4943, 0.6714], ["La", 0.8335, 0.2965, 0.6999], ["La", 0.2325, 0.5459, 0.3386], ["La", 0.6878, 0.0417, 0.7559], ["O", 0.1377, 0.9016, 0.3921], ["La", 0.3626, 0.0188, 0.7785], ["O", 0.2223, 0.4088, 0.8163], ["O", 0.1569, 0.4306, 0.4812], ["La", 0.3268, 0.1279, 0.2933], ["La", 0.5864, 0.3458, 0.5138], ["La", 0.551, 0.0417, 0.497], ["La", 0.0923, 0.7533, 0.4933], ["O", 0.4167, 0.9382, 0.9473], ["O", 0.174, 0.0162, 0.8503], ["O", 0.2333, 0.7355, 0.9219], ["O", 0.0285, 0.2757, 0.6586], ["O", 0.9603, 0.106, 0.4101], ["O", 0.0588, 0.4854, 0.0164], ["O", 0.4038, 0.4497, 0.3962], ["O", 0.8261, 0.1572, 0.8316], ["O", 0.7334, 0.9656, 0.59], ["O", 0.6494, 0.5346, 0.5219], ["La", 0.4852, 0.3614, 0.2366], ["Ba", 0.9879, 0.0869, 0.9484], ["O", 0.318, 0.698, 0.422], ["O", 0.1594, 0.682, 0.665], ["La", 0.2335, 0.9119, 0.0183], ["O", 0.9259, 0.3656, 0.3058], ["O", 0.0336, 0.9088, 0.6032], ["O", 0.1954, 0.192, 0.4243], ["O", 0.2268, 0.0079, 0.1823], ["La", 0.4631, 0.118, 0.0449], ["La", 0.5338, 0.6236, 0.372], ["O", 0.304, 0.1808, 0.6675], ["O", 0.8492, 0.8894, 0.2688], ["O", 0.8939, 0.7546, 0.4761], ["O", 0.3476, 0.2116, 0.9069], ["O", 0.2621, 0.5213, 0.1398], ["O", 0.877, 0.1884, 0.1009], ["O", 0.72, 0.6258, 0.303], ["O", 0.5077, 0.7116, 0.7131], ["O", 0.5955, 0.2389, 0.1172], ["O", 0.5775, 0.1317, 0.893], ["La", 0.8959, 0.5461, 0.8999], ["La", 0.7962, 0.4784, 0.409], ["O", 0.594, 0.1864, 0.6312], ["O", 0.4512, 0.402, 0.6464], ["O", 0.2374, 0.7686, 0.1536], ["La", 0.8442, 0.8127, 0.9784], ["O", 0.6548, 0.3803, 0.3374], ["La", 0.8635, 0.9559, 0.4633], ["La", 0.9678, 0.3506, 0.1172], ["La", 0.1702, 0.2282, 0.796], ["Ba", 0.0218, 0.9986, 0.2282], ["O", 0.8152, 0.4164, 0.0214], ["O", 0.4926, 0.6277, 0.941], ["O", 0.6548, 0.3467, 0.8149], ["O", 0.9879, 0.7066, 0.8729], ["Ba", 0.6303, 0.5358, 0.7436], ["O", 0.5084, 0.5356, 0.1946], ["O", 0.463, 0.2231, 0.4107], ["La", 0.8868, 0.7121, 0.2814], ["La", 0.3907, 0.6534, 0.0945], ["O", 0.0679, 0.6485, 0.3261]]}, "run_times": ["r²SCAN and HSE06 on the channel's crystal in our DFT code (8 atoms): 40 s on 16 vCPUs (AMD EPYC).", "melt, quench and vibrations of the glass with PET-MAD, 6 runs (96 atoms): 1,049 to 1,125 s each on 4 vCPUs (Intel Xeon).", "r²SCAN relaxation of the glass in our DFT code, 6 runs (96 atoms): 147 to 1,349 s each on 16 vCPUs (AMD EPYC, Intel Xeon).", "levels of the glass in our DFT code, once with HSE06 and twice with dielectric-dependent PBE0, 6 runs (96 atoms): 417 to 1,288 s each on 16 vCPUs (AMD EPYC, Intel Xeon).", "melt and quench of the insulator on the channel with PET-MAD, 10 runs (212 atoms): 478 to 1,056 s each on 16 vCPUs (AMD EPYC, Intel Xeon).", "r²SCAN relaxation of the stack in our DFT code, 10 runs (212 atoms): 218 to 585 s each on 16 vCPUs (AMD EPYC, Intel Xeon)."]}